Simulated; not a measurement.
{"formula": "MgAu4In", "space_group": "Cmmm", "property": "Mössbauer parameters", "of": {"nucleus": "197Au"}, "method": {"name": "r²SCAN", "program": "dft", "known_error": "Those of linear gold(I) were 11 to 38% too small, and those of square-planar gold(III) up to 1.9 mm/s off, most of all where the measured one is near zero."}, "notes": ["Spin–orbit coupling is left out, which can move the gradients at and beside Au and In. In our tests it moved some heavy elements' by next to nothing, and Bi's in Bi₂Se₃ by over half."], "values": {"sites": {"Au1": {"isomer_shift_mm_per_s": null, "quadrupole_splitting_mm_per_s": -1.52, "Vzz_1e21_V_per_m2": -14.2, "asymmetry": 0.18, "Vzz_axis": "along b (along its bonds to Au and Mg)"}, "Au2": {"isomer_shift_mm_per_s": null, "quadrupole_splitting_mm_per_s": -1.24, "Vzz_1e21_V_per_m2": -11.6, "asymmetry": 0.1, "Vzz_axis": "along b (along its bonds to Au and In)"}}}, "structure": {"cell": {"a": 5.007, "b": 8.778, "c": 4.993}, "sites": [["Mg", "2a", 0, 0, 0], ["Au", "4i", 0, 0.3351, 0], ["Au", "4j", 0, 0.1625, 0.5], ["In", "2c", 0.5, 0, 0.5]], "relaxed_in": "r²SCAN", "starting_structure": "a calculated one from the Alexandria database"}, "ground_state": {"method": "r²SCAN", "program": "dft", "energy_above_hull_meV_per_atom": 36, "magnetic_order": "none"}, "notes_on_the_results": {"notes": ["The parameters are for atoms at rest. Velocities are for the γ ray of 77.3 keV. The splitting has the sign of eQVzz, for the ground level's tabulated quadrupole moment Q of +547 mb (Stone, IAEA, INDC(NDS)-0833, 2021). A site's number counts its element's sites in the structure's order.", "At Au1 the isomer shift comes out as +2.07 mm/s.", "At Au2 the isomer shift comes out as +1.75 mm/s.", "By Löwdin's projections in the DFT code, Au1's d orbitals hold 9.77 electrons, and dxy + dx²−y² − (dxz + dyz)/2 − dz² is 0.00, with z along the axis of Vzz; Au2's d orbitals hold 9.75 electrons, and dxy + dx²−y² − (dxz + dyz)/2 − dz² is +0.02, with z along the axis of Vzz. These counts move charge from anions to cations, so they compare only between sites with like neighbours, and to about 0.03 electron. A positive imbalance makes Vzz more positive, but uneven p orbitals, which aren't counted, often outweigh it.", "The isomer shift is against a source in Pt, from the density at the nucleus by a straight line that is fitted to the measured shifts of 12 sites. It misses those by nearly a fifth of their range, so the shift isn't given as a value.", "The remaining notes are on the crystal's structure and ground state.", "The crystal's relaxation began in space group C2/m with 6 atoms in the primitive cell, and ended within 0.03 Å of the higher symmetry of space group Cmmm."]}, "run_times": {"this_property": ["r²SCAN single point with electric field gradients (6 atoms, 3,584 k-points): 31 s on 16 vCPUs (Intel Xeon).", "r²SCAN single point with electric field gradients on a coarser k-mesh as a check (6 atoms, 1,800 k-points): 58 s on 4 vCPUs (Intel Xeon).", "r²SCAN single point (6 atoms, 800 k-points): 21 s on 4 vCPUs (AMD EPYC).", "Together these used 14 vCPU-minutes."]}}